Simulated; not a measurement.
{"formula": "LaHfCo6B4", "space_group": "Pmmm", "property": "magnetic ground state among collinear orders", "method": {"name": "r²SCAN", "program": "dft", "known_error": "On metals of V to Ni other than oxides and halides in our tests, it told rightly whether a magnet has a net moment or is an antiferromagnet in 82 of 96, made strong magnets' net moments 14% too large on average, and gave moments to 13 of 22 that have no magnetic order. Its competing phases and elements may have used any of our builds. Put on one zero, their energies agreed within 0.13 meV per atom in nine of ten, but about one magnetic run in fifty ended in another state."}, "notes": ["The moments are spins alone, and a site's is that within a sphere whose radius is about 0.4 of its atom's shortest bond.", "A label such as Co1 counts that element's sites, in the structure's order.", "The values with spin–orbit coupling rest on a further run, with no atom moved and the spins started along c. All the others leave it out.", "r²SCAN puts the magnetic metals Cr, Fe and Co too low in energy beside many of their compounds, so one that has been made can seem unstable, most of all where that element is among its competing phases.", "Plain r²SCAN's moments in the antiferromagnetic metals that we tested were about right where the measured ones are large, but 1 to 2 μB too high where those are about 2 μB or less. Plain r²SCAN also gives moments, small or large, to many metals that have no magnetic order."], "caution": "Some of these results are doubtful; see the notes after them.", "values": {"magnetic_order": "antiferromagnetic", "kind_of_order_is_decided_in_this_method": true, "net_moment_μB_per_formula_unit": 0.0, "site_moments_μB": {"Co1": [0.66, -0.66], "Co2": [0.64, -0.64], "Co3": [0.63, -0.63]}, "with_spin_orbit": {"sizes_of_spin_moments_μB": {"Co": 0.63}}, "without_it_on_the_same_k_points": {"sizes_of_spin_moments_μB": {"Co": 0.63}}, "list_of_orders": [{"order": "the ground state's order (spins opposed in all of the Co1–Co3 pairs at 2.44 Å and all of the Co3–Co3 pairs at 2.46 Å)", "energy_meV_per_magnetic_atom": -5.5}, {"order": "spins opposed in half of the Co1–Co3 pairs at 2.44 Å, all of the Co3–Co3 pairs at 2.46 Å and none at 4.15 Å", "energy_meV_per_magnetic_atom": -2.9}, {"order": "spins opposed in half of the Co1–Co3 pairs at 2.44 Å, all of the Co3–Co3 pairs at 2.46 Å and all at 4.15 Å", "energy_meV_per_magnetic_atom": -2.8}, {"order": "spins opposed in all of the Co1–Co3 pairs at 2.44 Å and none of the Co3–Co3 pairs at 2.46 Å", "energy_meV_per_magnetic_atom": 0}]}, "structure": {"cell": {"a": 2.939, "b": 5.036, "c": 8.727}, "sites": [["La", "1a", 0, 0, 0], ["Hf", "1g", 0, 0.5, 0.5], ["Co", "1d", 0.5, 0, 0.5], ["Co", "1f", 0.5, 0.5, 0], ["Co", "4v", 0.5, 0.2567, 0.2625], ["B", "2q", 0, 0, 0.3392], ["B", "2r", 0, 0.5, 0.1735]], "relaxed_in": "r²SCAN", "starting_structure": "a calculated one, made by putting other elements into a structure from the Materials Project or the Crystallography Open Database and relaxing it with the learned potential PET-OMat"}, "ground_state": {"method": "r²SCAN", "program": "dft", "energy_above_hull_meV_per_atom": 85}, "notes_on_the_results": {"notes": ["By their coarse meshes of k-points, the list's energies can be several meV off.", "Spins are opposed in all of the Co1–Co3 pairs at 2.44 Å and in all of the Co3–Co3 pairs at 2.45 Å.", "This is the lowest state found from 22 collinear starts. The list's distances and energies, per Co, are from rougher runs with fewer k-points, on the structure relaxed from parallel spins. With the two compared states relaxed and with the full k-points, this state lies 5.1 meV per Co below the state that parallel spins led to. Some spins of a parallel start turned over by themselves, so there is no relaxed parallel state to compare with. The list leaves out further states, from −1.2 up."]}}